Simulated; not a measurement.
{"formula": "Bi4Te3", "space_group": "R-3m", "property": "orbital make-up of the electronic states", "method": {"name": "r²SCAN+rVV10, with Löwdin's projections of the states", "program": "our DFT code", "known_error": "In our tests on 61 crystals, our DFT code and VASP agreed within 0.05 eV on a centre and 1 point on a share nine times in ten, but another choice of orbitals often changes a share by 10 to 60% of itself, and typically moves a centre by 0.1 eV, or by 0.3 for an early metal's d and 0.7 for a metal's p."}, "notes": ["Our DFT code projects the states on free atoms' orbitals, made orthogonal by Löwdin's method, and our own script averages over energy, so counts and shares are approximate.", "A shell's centre is the mean energy of the middle 80% of its filled states, over all its element's atoms, and its marks are the means around their 10% and 90% points. Its count includes its share of the bonds, so a formally empty shell has one too.", "Energies are from the Fermi level, and states are counted down to −17 eV. A shell may have gaps between its marks, so its centre is a mean and needn't be a level. Weight in a distant band can pull a mark far out, and the centre too.", "Densities of states are of both spins, and are converged to about 5%, except beside narrow peaks and in dips. Those at the Fermi level are averaged over about 0.1 eV, so beside a steep edge they take in its tail.", "The rest of the states lies in shells that aren't named, such as most elements' outer s, or in no orbital, as between the atoms.", "These states are calculated without spin–orbit coupling, which would split Bi 6p and Te 5p.", "The remaining notes are on the crystal's structure and ground state.", "A crystal with this formula and space group has been made, but this one began from another, predicted structure, and needn't have the same arrangement of atoms."], "caution": "The crystal's structure or ground state is in some doubt; see the notes after the results.", "structure": {"cell": {"a": 4.438, "c": 86.338}, "sites": [["Bi", "6c", 0, 0, 0.0339], ["Bi", "6c", 0, 0, 0.2497], ["Bi", "6c", 0, 0, 0.3186], ["Bi", "6c", 0, 0, 0.4635], ["Te", "6c", 0, 0, 0.1067], ["Te", "6c", 0, 0, 0.1836], ["Te", "6c", 0, 0, 0.3972]], "relaxed_in": "r²SCAN+rVV10", "starting_structure": "a guess, made by putting other elements into another crystal's structure, and relaxing or resizing it with learned potentials"}, "values": {"filled_shells": {"Bi 6s": {"electrons_per_atom": 1.9, "centre_eV": -11.15, "lower_mark_eV": -13.2, "upper_mark_eV": -6.1}, "Bi 6p": {"electrons_per_atom": 2.9, "centre_eV": -3.26, "lower_mark_eV": null, "upper_mark_eV": -1.1}, "Te 5s": {"electrons_per_atom": 1.9, "centre_eV": -11.48, "lower_mark_eV": -13.2, "upper_mark_eV": -8.2}, "Te 5p": {"electrons_per_atom": 4.3, "centre_eV": -3.02, "lower_mark_eV": -5.6, "upper_mark_eV": -1.4}}, "states_at_the_fermi_level_per_eV_per_atom": 0.042, "mean_states_per_eV_per_atom_in_ranges_from_the_fermi_level": {"−1.5 to 0 eV": 0.36, "−0.3 to 0 eV": 0.077, "0 to 0.3 eV": 0.052, "0 to 1.5 eV": 0.56}, "shares_at_the_fermi_level_percent": {"Bi 6p": 75, "Te 5p": 10, "Te 5s": 7, "Bi 6s": 5, "the rest": 3}, "states_at_the_fermi_level_per_eV_per_atom_of_its_element": {"Bi 6s": 0.004, "Bi 6p": 0.056, "Te 5s": 0.007, "Te 5p": 0.01}}, "ground_state": {"method": "r²SCAN+rVV10", "program": "our DFT code", "energy_above_hull_meV_per_atom": 9, "magnetic_order": "none"}, "notes_on_the_results": {"notes": ["Part of Bi 6p lies far down, among the s bands, which pull its lower mark down to −8.3 eV, so that isn't given as a value.", "Within 1.5 eV of the Fermi level the density of states, per eV and atom and averaged over about 0.1 eV, is highest (0.98) at +0.90 eV. Within 1.5 eV of the Fermi level it is lowest (0.034) at +0.10 eV.", "The remaining notes are on the crystal's structure and ground state.", "The crystal lies 9 meV per atom above another structure of this formula, a measured one (COD 9011203) in space group R-3m too but with its atoms arranged differently.", "The ground state's bands, in r²SCAN+rVV10, touch or overlap only slightly, and that functional can close a real gap.", "Spin–orbit coupling takes the ground state's density of states at the Fermi level from 0.04 to 0.07 per eV per atom."]}, "run_times": {"this_property": ["Our DFT code, r²SCAN+rVV10 single point with density of states (14 atoms, 9×9×9 k-mesh, 17×17×17 k-mesh for the density of states): 6.1 min on 16 vCPUs (AMD EPYC)."]}}